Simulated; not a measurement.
{"formula": "YNi2B2C", "space_group": "I4/mmm", "property": "the elastic constants, and the bulk, shear and Young's moduli, in a hybrid", "method": {"name": "small strains in a hybrid, starting from the crystal as relaxed in r²SCANh", "program": "dft", "run_in": "r²SCANh", "in_general": "The crystal is strained slightly along each independent direction, in the hybrid that relaxed it and its own magnetic order. Each cell's atoms are relaxed on a coarse k-mesh, and r²SCAN's change of stress on a fine one corrects for that, except in a magnetic or correlated insulator, or where a strain nearly closes r²SCAN's gap. The moduli are Hill's means at 0 K. The DFT code relaxes the crystal and each strained cell's atoms, and gives the stresses. Our own scripts combine them and fit the constants."}, "caution": "Some of these results are doubtful; see the notes after them.", "structure": {"cell": {"a": 3.528, "c": 10.261}, "sites": [["Y", "2a", 0, 0, 0], ["Ni", "4d", 0, 0.5, 0.25], ["B", "4e", 0, 0, 0.3546], ["C", "2b", 0, 0, 0.5]], "relaxed_in": "r²SCANh", "starting_structure": "a calculated one from the Materials Project"}, "values": {"bulk_modulus_in_GPa": 198, "shear_modulus_in_GPa": 80, "Young's_modulus_in_GPa": 212}, "notes_on_the_results": {"notes": ["The DFT code strained the relaxed crystal in r²SCANh. Its largest moment is 0.14 μB. Its stresses are corrected for a coarse k-mesh by runs of r²SCAN. r²SCAN has next to no gap there, so a second coarse mesh checks that correction. With unscreened exchange a metal's shear constants may be further off.", "Elastic constants in GPa (atoms relaxed under strains of about 2%, x along a and y in the plane of a and b): C₁₁ = 307, C₁₂ = 144, C₁₃ = 153, C₃₃ = 274, C₄₄ = 69.2, C₆₆ = 128.", "A polycrystal, by Hill's mean: bulk modulus 198 GPa, shear modulus 80.1 GPa, Young's modulus 212 GPa, Poisson's ratio 0.32.", "With 486 k-points on the coarse mesh in place of 243, the bulk and shear moduli are 198 and 79.4 GPa, and single strains' stiffnesses move by up to 4%.", "Held at r²SCANh's lattice and not its own, and with its atoms relaxed, r²SCAN gives a bulk modulus of 201 GPa and a shear modulus of 80.1 GPa."], "on_the_method": {"caveats": ["The DFT code strained the relaxed crystal in r²SCANh. Its largest moment is 0.14 μB. Its stresses are corrected for a coarse k-mesh by runs of r²SCAN.", "r²SCAN has next to no gap there, so a second coarse mesh checks that correction. With unscreened exchange a metal's shear constants may be further off.", "With 486 k-points on the coarse mesh in place of 243, the bulk and shear moduli are 198 and 79.4 GPa, and single strains' stiffnesses move by up to 4%."]}}, "run_times": {"this_calculation": ["r²SCAN relaxation in a fixed cell for the elastic constants, 10 runs (6 atoms, 19×19×19 k-mesh, spin-polarised): from 1.9 min (3 steps) to 9.8 min (5 steps) on 16 vCPUs, summing to 47 min.", "r²SCANh relaxation in a fixed cell for the elastic constants, 7 runs (6 atoms, 243 k-points, spin-polarised): from 3.1 min (4 steps) to 13 min (6 steps) on 16 vCPUs (Intel Xeon), summing to 41 min.", "r²SCAN single point for the elastic constants, 16 runs (6 atoms): from 7 s (243 k-points) to 61 s (486 k-points, spin-polarised) on 4 vCPUs, summing to 7.7 min.", "r²SCAN single point for the elastic constants, 9 runs (6 atoms, 19×19×19 k-mesh): from 14 s to 11 min (spin-polarised) on 16 vCPUs, summing to 30 min.", "r²SCAN single point for the elastic constants, with its SCF unconverged (6 atoms, 19×19×19 k-mesh, spin-polarised): 13 min on 16 vCPUs (Intel Xeon).", "r²SCANh single point for the elastic constants, 4 runs (6 atoms, 486 k-points): from 42 s to 7.8 min (spin-polarised) on 16 vCPUs, summing to 20 min.", "Together these used 41 vCPU-hours."]}}